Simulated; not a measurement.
{"material": "amorphous Ga₆₁Sn₂₉Hf₁₀ oxide", "nominal_atomic_percent": {"Ga": 22.63, "Hf": 3.71, "O": 62.89, "Sn": 10.76}, "how_its_cells_were_made": "The learned potential PET-MAD-S 1.6 cooled 6 melts of about 99 atoms (starting temperature 3400 to 3800 K) at 75 to 83 K/ps, with its pressure corrected to DFT's, to 45% of their starting temperature, and then to 300 K in a few ps. VASP, in r²SCAN+rVV10 without spin, then relaxed each glass's atoms and volume at 0 K. Springs kept the hot anions from pairing. So fast a quench leaves more disorder than a real glass has, and the composition may really crystallise or unmix.", "cell": "Number 2 of 6. One cell's values scatter about the glass's.", "atoms_in_the_cell": {"Ga": 24, "Hf": 3, "O": 64, "Sn": 11}, "structure": {"method": "A learned potential's quench, last relaxed in r²SCAN+rVV10 by our DFT code.", "cubic_cell_side_angstrom": 10.713, "positions_angstrom": {"Ga": [[3.79, 3.25, 0.17], [0.45, 3.66, 10.5], [8.38, 4.74, 6.02], [3.89, 7.72, 2.47], [3.04, 10.24, 8.11], [6.24, 9.89, 7.64], [6.04, 6.3, 4.53], [2.2, 10.5, 3.93], [8.84, 8.89, 10.6], [10.26, 9.43, 2.97], [6.9, 8.91, 2.6], [10.54, 6.24, 9.83], [1.27, 1.62, 1.65], [1.34, 7.6, 7.6], [5.66, 3.16, 5.12], [1.54, 7.29, 4.31], [4.47, 9.14, 5.27], [8.93, 3.8, 8.63], [4.36, 6.36, 7.28], [1.71, 4.95, 6.86], [6.64, 1.57, 10.06], [5.86, 1.77, 2.35], [0.01, 9.86, 6.2], [5.6, 6.01, 10.21]], "Hf": [[1.48, 9.49, 0.38], [8.51, 7.43, 7.7], [2.76, 6.74, 10.29]], "O": [[0.05, 7.48, 3.23], [6.15, 1.7, 4.17], [3.52, 4.66, 7.3], [7.54, 0.28, 2.69], [10.53, 0.68, 7.24], [2.68, 1.26, 7.83], [1.64, 9.36, 7.22], [8.47, 1.19, 10.69], [9.17, 5.37, 2.42], [3.1, 8.41, 4.02], [4.47, 3.13, 1.94], [3.95, 5.11, 10.67], [10.49, 0.53, 2.42], [9.05, 7.3, 9.66], [1.66, 5.51, 3.42], [10.43, 2.96, 1.4], [4.98, 2.65, 9.67], [5.56, 0.84, 0.83], [1.84, 6.64, 5.98], [3.72, 0.18, 4.88], [9.05, 9.77, 9.0], [6.06, 10.63, 9.29], [9.6, 4.68, 10.15], [4.48, 9.54, 7.1], [5.04, 9.09, 2.08], [6.41, 4.55, 3.88], [1.71, 3.01, 2.94], [1.28, 3.35, 6.13], [0.65, 5.9, 8.1], [6.52, 4.28, 6.3], [9.42, 0.25, 5.02], [3.84, 3.42, 4.74], [6.78, 8.18, 7.89], [7.75, 6.6, 5.5], [9.9, 5.25, 4.9], [1.38, 1.17, 4.96], [7.31, 2.88, 1.8], [4.41, 6.03, 2.96], [5.67, 5.61, 8.43], [7.0, 5.31, 0.26], [8.6, 8.83, 3.55], [7.21, 8.94, 0.72], [4.77, 7.59, 10.53], [0.71, 0.45, 10.44], [2.06, 2.69, 0.25], [2.21, 10.69, 2.05], [6.17, 9.27, 4.46], [3.14, 7.21, 8.34], [7.21, 0.32, 6.68], [10.46, 2.7, 9.0], [7.0, 6.91, 2.95], [1.07, 7.93, 9.74], [2.5, 7.85, 1.27], [9.54, 2.72, 3.86], [0.79, 9.4, 4.49], [9.05, 3.13, 6.67], [10.28, 8.97, 1.08], [10.04, 8.19, 6.65], [4.95, 2.22, 6.66], [7.3, 2.88, 8.83], [4.87, 7.11, 5.68], [1.27, 5.4, 0.05], [3.29, 9.8, 9.97], [8.58, 5.44, 7.74]], "Sn": [[0.01, 4.23, 3.21], [10.35, 2.02, 5.68], [7.43, 0.14, 4.76], [3.27, 4.32, 3.1], [7.24, 4.89, 2.09], [9.94, 0.79, 9.16], [8.92, 1.65, 1.96], [5.24, 9.59, 0.1], [2.97, 1.94, 6.03], [5.52, 3.61, 7.99], [9.01, 6.86, 3.92]]}}, "density": {"method": "The volume that VASP's r²SCAN+rVV10 gave after the learned potential's quench.", "known_error": "It was 4% from the measured density (root mean square) in 45 oxide glasses and dense films.", "g_per_cm3": 6.13}, "thermal_conductivity": {"method": "Calculated by the harmonic theory of Allen and Feldman, in r²SCAN+rVV10 without spin, by our plane-wave PAW DFT code. That relaxed the cell's atoms again at its volume, to 0.003 eV/Å, and found its force constants by perturbation theory, at 500 eV and Γ. They were interpolated to 4×4×4 wavevectors, with the long-ranged forces of the Born charges. A mode's diffusivity sums its couplings to the others by the heat flux, and we gave that sum's delta function a Gaussian's standard deviation of 1.1 meV, which is four spacings of the lower half of the modes. The modes have Bose–Einstein statistics, and the structure is frozen at every temperature. Anharmonicity, the long free paths of sound waves, any electrons' heat and a film's interfaces are left out.", "known_error": "It usually reads low, and it failed its check on films. For about 55 bulk oxide glasses at room temperature, it gave a median 0.8 of the measured value, and 0.65 to 1.1 for eight in ten. About a quarter of those were measured as diffusivities, which we multiplied by our own heat capacities. For 19 oxide and nitride films the median was 0.8 too, but that range was 0.5 to 1.6, and it predicted the changes between one laboratory's films no better than assuming none. In–Zn and In–Ga–Zn oxides read 0.45 to 0.75, and no oxide of Hf or Zr could be checked. Other temperatures are nearly unchecked, and the cold values can be much lower still, as Si₃N₄'s was at 100 K.", "at_300_k_w_per_m_k": 0.817, "along_x_y_and_z_at_300_k_w_per_m_k": [0.818, 0.857, 0.777], "by_temperature_w_per_m_k": {"100 K": 0.431, "150 K": 0.581, "200 K": 0.687, "250 K": 0.763, "300 K": 0.817, "400 K": 0.885, "500 K": 0.923, "600 K": 0.945}}, "dielectric_response": {"method": "Perturbation theory in r²SCAN+rVV10 by our DFT code, on a shifted 2×2×2 mesh, with the ions' part from the harmonic modes at Γ. One soft mode can dominate that part in a cell.", "known_error": "These weren't themselves checked against measurements. In 356 oxide cells both constants were a median 2% above those of a method in VASP, whose static constant erred by about 25% against measured oxides. That one was 1.6 to 1.8 times too high for five of nine films with much La or Zr, and only 0.4 to 0.6 of the four highest measured constants, those of Nb₂O₅, SrTa₂O₆, LaLuO₃ and a bismuth borate.", "electronic_dielectric_constant": 3.92, "static_dielectric_constant": 14.2, "mean_born_charges_e": {"Ga": 3.05, "Hf": 4.72, "O": -2.06, "Sn": 4.02}}, "run_times": ["r²SCAN+rVV10 relaxation, perturbation theory with a field and Allen–Feldman sums in our DFT code (102 atoms): 666 s on 16 vCPUs (AMD EPYC)."]}